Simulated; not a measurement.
{"formula": "Ba2LaRh", "space_group": "P4/nmm", "property": "orbital make-up of the electronic states", "method": {"name": "r²SCAN, with Löwdin's projections of the states", "program": "our DFT code", "known_error": "In our tests on 61 crystals, our DFT code and VASP agreed within 0.05 eV on a centre and 1 point on a share nine times in ten, but another choice of orbitals often changes a share by 10 to 60% of itself, and typically moves a centre by 0.1 eV, or by 0.3 for an early metal's d and 0.7 for a metal's p."}, "notes": ["Our DFT code projects the states on free atoms' orbitals, made orthogonal by Löwdin's method, and our own script averages over energy, so counts and shares are approximate.", "A shell's centre is the mean energy of the middle 80% of its filled states, over all its element's atoms, and its marks are the means around their 10% and 90% points. Its count includes its share of the bonds, so a formally empty shell has one too.", "Energies are from the Fermi level, and states are counted down to −12 eV, or −17 for Ba 5p and La 5d. A shell may have gaps between its marks, so its centre is a mean and needn't be a level. Weight in a distant band can pull a mark far out, and the centre too.", "Densities of states are of both spins, and are converged to about 5%, except beside narrow peaks and in dips. Those at the Fermi level are averaged over about 0.1 eV, so beside a steep edge they take in its tail.", "The rest of the states lies in shells that aren't named, such as most elements' outer s, or in no orbital, as between the atoms. Most metals' empty p shells aren't projected on, so their neighbours' counts and shares take in part of that weight.", "The empty d shell of Ba is projected on for the shares, and not for the counts.", "The d shells of Ba and La are wide enough to take in part of the neighbours' states, so their weight in the filled states and at the Fermi level can be too high.", "The f shell of La is empty in the free atom, so its count is mixed in from other states, and its weight in the filled states and at the Fermi level depends much on the projection.", "These states are calculated without spin–orbit coupling, which would split Ba 5p.", "The remaining notes are on the crystal's structure and ground state.", "r²SCAN can give a metal moments that are too large, or that the real one lacks, and can choose the wrong order."], "caution": "The crystal's structure or ground state is in some doubt; see the notes after the results.", "structure": {"origin_choice": 2, "cell": {"a": 4.191, "c": 19.819}, "sites": [["Ba", "2c", 0.25, 0.25, 0.0887], ["Ba", "2c", 0.25, 0.25, 0.7268], ["La", "2c", 0.25, 0.25, 0.4331], ["Rh", "2c", 0.25, 0.25, 0.5802]], "relaxed_in": "r²SCAN", "starting_structure": "a calculated one from the Alexandria database"}, "values": {"filled_shells": {"Ba 5p": {"electrons_per_atom": 6.0, "centre_eV": -14.6, "lower_mark_eV": -14.9, "upper_mark_eV": -14.3}, "La 5d": {"electrons_per_atom": 2.1, "centre_eV": -2.0, "lower_mark_eV": -3.0, "upper_mark_eV": -0.5}, "La 4f": {"electrons_per_atom": 0.2, "centre_eV": -1.85, "lower_mark_eV": -2.5, "upper_mark_eV": -0.5}, "Rh 4d": {"electrons_per_atom": 8.6, "centre_eV": -2.22, "lower_mark_eV": -2.8, "upper_mark_eV": -1.6}}, "states_at_the_fermi_level_per_eV_per_atom": 0.64, "mean_states_per_eV_per_atom_in_ranges_from_the_fermi_level": {"−1.5 to 0 eV": 0.78, "−0.3 to 0 eV": 0.61, "0 to 0.3 eV": 0.84, "0 to 1.5 eV": 1.36}, "shares_at_the_fermi_level_percent": {"Ba 5d": 54, "La 5d": 20, "Rh 4d": 4, "La 4f": 2, "the rest": 20}, "states_at_the_fermi_level_per_eV_per_atom_of_its_element": {"Ba 5d": 0.69, "La 5d": 0.5, "La 4f": 0.051, "Rh 4d": 0.12}}, "ground_state": {"method": "r²SCAN", "program": "our DFT code", "energy_above_hull_meV_per_atom": 48, "magnetic_order": "ferromagnetic", "kind_of_order_is_decided_in_this_method": false}, "notes_on_the_results": {"notes": ["Within 1.5 eV of the Fermi level the density of states, per eV and atom and averaged over about 0.1 eV, is highest (1.91) at the upper end of that range. Within 1.5 eV of the Fermi level it is lowest (0.54) at −0.10 eV.", "The remaining notes are on the crystal's structure and ground state.", "The magnetic order is undecided, since a rougher run with opposed spins, which are slight within the atomic spheres, ended near or below parallel spins and wasn't followed up."]}, "run_times": {"this_property": ["Our DFT code, r²SCAN single point with density of states, 2 runs (8 atoms, 243 k-points, 1,024-point k-mesh for the density of states, spin-polarised): 3.1 min each on 16 vCPUs (AMD EPYC).", "Of these, the runs added for the analysis of the shells (methods run: r²SCAN) used 49 vCPU-minutes.", "Of these, the runs added for the analysis of the Fermi level (methods run: r²SCAN) used 49 vCPU-minutes.", "A calculation may also rest on runs that weren't added for it."]}}